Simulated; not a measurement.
{"material": "amorphous HfO₂ on InAlAs₂", "family": "amorphous insulators on silicon, germanium and other cubic channels", "design": {"channel": "InAlAs2", "host": "Hf", "guest": null, "share": 0.5, "nitrogen": 0}, "what": "one periodic stack of amorphous HfO₂ and InAlAs₂(001), with two interfaces", "formula": "Al24Hf46In24As40O104", "method": "A stack is periodic, with two abrupt interfaces on InAlAs₂(001), and has no native oxide, interlayer, hydrogen or fixed charge. Both of the channel's faces end in Al and In. The insulator has just enough extra anions to take the electrons of the faces' cut bonds. The channel is an unstrained, ordered cell of eight atoms, and not a random alloy. The insulator was melted and quenched between the faces by the learned potential PET-MAD, with every mass set to 25 u, under restraints that keep the channel whole, its back bonds free of anions, the anions apart and the film unpolarised. Then r²SCAN relaxed it for up to about eight steps at one k-point, with the channel's inner planes held, and lined up the two sides by the potentials at their atoms. The insulator's edges are medians over 6 cells of the glass alone, which PET-MAD quenched and r²SCAN relaxed. They are from PBE0 with 1/ε∞ of exact exchange, in one snapshot of PET-MAD's zero-point and 300 K vibrations. The channel's edges are HSE06's at r²SCAN's lattice, with the valence edge raised as spin–orbit coupling raises r²SCAN's. The code is our DFT code, but for the channel's lattice and spin–orbit shift and the glass's ε∞, which are VASP's.", "check_against_measurements": {"summary": "This method failed its check, against internal photoemission from one group on 12 channels and photoemission from seven groups on silicon. Between channels, a change in the insulator's conduction edge over the channel's valence edge was 0.68 eV off (root mean square), where 0.5 was allowed and predicting no change gives 0.70. A change of insulator was 0.69 eV off for electrons, against 0.64, and 0.87 for holes, against 0.92. Without silica, both were about twice as far off as predicting no change. Against internal photoemission, the conduction edges of insulators other than silica lay 0.5 eV too low on silicon, on average, and 0.5 eV too high on germanium. Barriers for holes were 0.7 eV too high on average, and Al₂O₃'s and HfO₂'s on silicon 0.9 to 2.3 eV too high. Nine of the alloy channels weren't compared, SiGe among them. The channel's gap, which the barrier for electrons subtracts, is unchecked, as are the density, the permittivity and the bonds.", "properties": {}}, "caveats": ["The potential feels no long-range field, and it sets where the ions near the interface end up, and so the interface's dipole. Melting eight pairs again in r²SCAN moved their mean barriers by up to 0.7 eV, and the standard errors leave that out.", "A stack has a gap if r²SCAN gives it over 0.3 eV at its one k-point. The others are averaged in, and the mean is unsound if they are the majority.", "By our own rule, a cell is partly crystallised if its cations' strongest Bragg peak is over half a perfect crystal's. Glassy ones have 0.15 to 0.4 of it, and some lie between.", "The hybrid's gaps of these glasses can miss those of real films by about 2 eV either way. Silica's is 9.9 eV against a measured 8.9 (Afanas'ev and Stesmans, 2000)."], "this_stack": {"electron_barrier_ev": 2.006, "hole_barrier_ev": 2.864, "r2scan_gap_at_one_k_point_ev": 1.659}, "mean_of_all_stacks": {"electron_barrier_ev": 1.93, "hole_barrier_ev": 2.941, "percent_with_a_gap": 100.0}, "partly_crystallised": false, "strongest_bragg_peak_of_the_cations": 0.207, "mean_atom_of_the_channel_faces": {"bonds_to_insulator_anions": 2.125, "bonds_to_insulator_cations": 0.0, "bonds_along_the_face": 0.0, "share_with_under_four_bonds": 0.062}, "largest_force_left_ev_angstrom": 0.134, "quench_ps": 13.8, "structure_from_learned_potential": {"lattice_angstrom": [[11.771, 0.0, 0.0], [0.0, 11.771, 0.0], [0.0, 0.0, 31.462]], "sites_fractional": [["Al", 0.0317, 0.9684, 0.4744], ["In", 0.1952, 0.2288, 0.4627], ["Al", 0.9908, 0.4953, 0.4608], ["In", 0.3016, 0.7858, 0.454], ["Al", 0.5072, 0.0183, 0.4723], ["In", 0.8101, 0.2598, 0.4748], ["Al", 0.5761, 0.4304, 0.4811], ["In", 0.7142, 0.7196, 0.4794], ["As", 0.1107, 0.3817, 0.4126], ["As", 0.3831, 0.1392, 0.4238], ["As", 0.121, 0.8678, 0.4142], ["As", 0.4154, 0.6163, 0.4257], ["As", 0.6483, 0.3494, 0.4166], ["As", 0.9068, 0.1068, 0.4276], ["As", 0.6129, 0.8732, 0.4274], ["As", 0.8738, 0.636, 0.424], ["Al", 0.9958, 0.2442, 0.3735], ["In", 0.2577, 0.0088, 0.3736], ["Al", 0.996, 0.7468, 0.373], ["In", 0.2643, 0.5128, 0.3754], ["Al", 0.5032, 0.2526, 0.3746], ["In", 0.7523, 0.9991, 0.3787], ["Al", 0.5037, 0.7518, 0.3756], ["In", 0.7522, 0.5031, 0.3739], ["As", 0.1142, 0.125, 0.3274], ["As", 0.3858, 0.375, 0.3274], ["As", 0.1142, 0.625, 0.3274], ["As", 0.3858, 0.875, 0.3274], ["As", 0.6142, 0.125, 0.3274], ["As", 0.8858, 0.375, 0.3274], ["As", 0.6142, 0.625, 0.3274], ["As", 0.8858, 0.875, 0.3274], ["Al", 0.0, 0.0, 0.2806], ["In", 0.25, 0.25, 0.2806], ["Al", 0.0, 0.5, 0.2806], ["In", 0.25, 0.75, 0.2806], ["Al", 0.5, 0.0, 0.2806], ["In", 0.75, 0.25, 0.2806], ["Al", 0.5, 0.5, 0.2806], ["In", 0.75, 0.75, 0.2806], ["As", 0.1142, 0.375, 0.2338], ["As", 0.3858, 0.125, 0.2338], ["As", 0.1142, 0.875, 0.2338], ["As", 0.3858, 0.625, 0.2338], ["As", 0.6142, 0.375, 0.2338], ["As", 0.8858, 0.125, 0.2338], ["As", 0.6142, 0.875, 0.2338], ["As", 0.8858, 0.625, 0.2338], ["Al", 0.0, 0.25, 0.1871], ["In", 0.25, 0.0, 0.1871], ["Al", 0.0, 0.75, 0.1871], ["In", 0.25, 0.5, 0.1871], ["Al", 0.5, 0.25, 0.1871], ["In", 0.75, 0.0, 0.1871], ["Al", 0.5, 0.75, 0.1871], ["In", 0.75, 0.5, 0.1871], ["As", 0.1142, 0.125, 0.1403], ["As", 0.3858, 0.375, 0.1403], ["As", 0.1142, 0.625, 0.1403], ["As", 0.3858, 0.875, 0.1403], ["As", 0.6142, 0.125, 0.1403], ["As", 0.8858, 0.375, 0.1403], ["As", 0.6142, 0.625, 0.1403], ["As", 0.8858, 0.875, 0.1403], ["Al", 0.9967, 0.0022, 0.0934], ["In", 0.2533, 0.2526, 0.0914], ["Al", 0.0028, 0.4981, 0.0975], ["In", 0.2427, 0.7642, 0.0902], ["Al", 0.4881, 0.0112, 0.0922], ["In", 0.747, 0.2493, 0.0937], ["Al", 0.4931, 0.5012, 0.0926], ["In", 0.7455, 0.7541, 0.0943], ["As", 0.1048, 0.3772, 0.0472], ["As", 0.3835, 0.1373, 0.0377], ["As", 0.1025, 0.8918, 0.0401], ["As", 0.3742, 0.6242, 0.043], ["As", 0.6112, 0.3755, 0.0465], ["As", 0.877, 0.1189, 0.0466], ["As", 0.6024, 0.8794, 0.051], ["As", 0.8986, 0.6304, 0.056], ["Al", 0.9687, 0.2657, 0.0022], ["In", 0.1947, 0.0649, 0.9963], ["Al", 0.9857, 0.7445, 0.9985], ["In", 0.1873, 0.5489, 0.0056], ["Al", 0.5496, 0.2339, 0.9939], ["In", 0.7428, 0.9855, 0.0012], ["Al", 0.5272, 0.7258, 0.006], ["In", 0.767, 0.501, 0.0137], ["O", 0.3688, 0.7557, 0.693], ["O", 0.7603, 0.8844, 0.8101], ["Hf", 0.5281, 0.8526, 0.8977], ["O", 0.7875, 0.5619, 0.9487], ["Hf", 0.084, 0.725, 0.667], ["O", 0.2607, 0.4913, 0.7487], ["O", 0.9973, 0.7464, 0.5842], ["O", 0.8603, 0.7953, 0.9748], ["O", 0.3005, 0.0173, 0.6679], ["O", 0.7652, 0.8055, 0.5335], ["O", 0.0547, 0.4297, 0.6827], ["O", 0.3189, 0.1432, 0.5418], ["Hf", 0.6236, 0.4945, 0.7065], ["O", 0.5862, 0.4295, 0.767], ["O", 0.7863, 0.4605, 0.716], ["O", 0.6163, 0.2766, 0.8339], ["O", 0.6033, 0.6579, 0.7776], ["O", 0.387, 0.7018, 0.777], ["Hf", 0.5855, 0.6758, 0.6293], ["O", 0.4167, 0.4572, 0.5737], ["Hf", 0.0666, 0.8447, 0.8387], ["O", 0.4945, 0.8974, 0.7629], ["Hf", 0.3487, 0.3196, 0.5406], ["O", 0.3942, 0.8538, 0.8614], ["O", 0.2218, 0.0873, 0.9319], ["O", 0.0238, 0.5166, 0.7607], ["Hf", 0.3517, 0.8766, 0.7979], ["Hf", 0.3338, 0.0468, 0.8862], ["O", 0.2266, 0.66, 0.5536], ["O", 0.9527, 0.5067, 0.8876], ["Hf", 0.3057, 0.5885, 0.6982], ["Hf", 0.8285, 0.8061, 0.6902], ["O", 0.3446, 0.4671, 0.6548], ["O", 0.5551, 0.5174, 0.6448], ["O", 0.1944, 0.8365, 0.5062], ["O", 0.0382, 0.6631, 0.8248], ["O", 0.7087, 0.1004, 0.602], ["Hf", 0.8632, 0.195, 0.839], ["O", 0.8696, 0.6996, 0.7411], ["Hf", 0.0878, 0.7208, 0.5315], ["O", 0.6022, 0.9766, 0.8643], ["O", 0.9657, 0.0101, 0.5972], ["O", 0.6003, 0.1303, 0.7691], ["Hf", 0.7551, 0.7219, 0.7866], ["O", 0.022, 0.1456, 0.8462], ["Hf", 0.9321, 0.123, 0.7212], ["O", 0.7619, 0.8619, 0.6291], ["O", 0.9241, 0.6583, 0.6655], ["Hf", 0.1192, 0.3591, 0.7459], ["O", 0.8197, 0.1972, 0.5428], ["O", 0.4629, 0.9947, 0.9274], ["O", 0.1145, 0.4105, 0.8163], ["Hf", 0.8787, 0.8597, 0.5717], ["Hf", 0.4802, 0.3616, 0.6275], ["O", 0.6746, 0.3436, 0.5135], ["Hf", 0.2565, 0.3841, 0.8571], ["O", 0.1805, 0.2066, 0.7712], ["O", 0.6971, 0.4121, 0.8883], ["O", 0.0856, 0.0655, 0.7015], ["Hf", 0.8462, 0.4137, 0.9183], ["Hf", 0.9639, 0.5018, 0.8265], ["O", 0.5866, 0.0995, 0.5076], ["O", 0.1355, 0.068, 0.4922], ["O", 0.3732, 0.4161, 0.9016], ["Hf", 0.1779, 0.6219, 0.7873], ["O", 0.0495, 0.5671, 0.5057], ["O", 0.4445, 0.3712, 0.4941], ["O", 0.3995, 0.3409, 0.8197], ["O", 0.152, 0.4571, 0.591], ["O", 0.4171, 0.7061, 0.6087], ["O", 0.4682, 0.1744, 0.8785], ["Hf", 0.2573, 0.1193, 0.7197], ["O", 0.6494, 0.5552, 0.5019], ["O", 0.6476, 0.3586, 0.5946], ["Hf", 0.4442, 0.5368, 0.792], ["O", 0.6564, 0.6541, 0.0049], ["Hf", 0.5212, 0.755, 0.7295], ["Hf", 0.6058, 0.1001, 0.9148], ["Hf", 0.9305, 0.5306, 0.7082], ["Hf", 0.5417, 0.1903, 0.7097], ["Hf", 0.299, 0.5668, 0.5966], ["O", 0.0058, 0.2873, 0.5948], ["O", 0.371, 0.0515, 0.8213], ["O", 0.8819, 0.4761, 0.5662], ["Hf", 0.4749, 0.1882, 0.8095], ["O", 0.0606, 0.1842, 0.9714], ["O", 0.9755, 0.273, 0.7436], ["O", 0.2635, 0.9625, 0.5881], ["O", 0.4026, 0.1891, 0.7462], ["O", 0.8817, 0.1695, 0.6643], ["O", 0.205, 0.783, 0.8046], ["O", 0.2943, 0.5449, 0.8282], ["Hf", 0.6879, 0.4348, 0.8195], ["O", 0.985, 0.8702, 0.6693], ["O", 0.9205, 0.2648, 0.9002], ["O", 0.205, 0.6242, 0.6454], ["O", 0.1854, 0.3321, 0.5189], ["O", 0.0357, 0.9603, 0.7979], ["O", 0.8726, 0.3639, 0.981], ["O", 0.2323, 0.1914, 0.8607], ["Hf", 0.6298, 0.9787, 0.6373], ["Hf", 0.719, 0.4817, 0.5592], ["O", 0.4687, 0.5709, 0.7227], ["Hf", 0.1587, 0.0789, 0.8122], ["O", 0.9339, 0.8682, 0.8779], ["O", 0.9412, 0.3773, 0.4902], ["O", 0.5871, 0.3366, 0.6846], ["Hf", 0.7766, 0.9216, 0.8749], ["O", 0.5435, 0.8351, 0.6609], ["O", 0.3943, 0.9319, 0.4915], ["Hf", 0.1466, 0.3237, 0.6365], ["O", 0.6324, 0.116, 0.9802], ["O", 0.1625, 0.1465, 0.6239], ["O", 0.9788, 0.8824, 0.5163], ["O", 0.4818, 0.2303, 0.5788], ["O", 0.7675, 0.1011, 0.8793], ["Hf", 0.1071, 0.9914, 0.6434], ["O", 0.6891, 0.7674, 0.8869], ["O", 0.8501, 0.3593, 0.8216], ["O", 0.5433, 0.5085, 0.844], ["O", 0.8364, 0.9704, 0.7181], ["O", 0.2059, 0.2764, 0.6956], ["O", 0.6897, 0.8299, 0.7346], ["O", 0.3025, 0.296, 0.6076], ["O", 0.1906, 0.8423, 0.6445], ["O", 0.7034, 0.9432, 0.9364], ["O", 0.4738, 0.9907, 0.6114], ["O", 0.8012, 0.5741, 0.815], ["O", 0.6892, 0.6298, 0.5859], ["Hf", 0.5198, 0.3576, 0.8849], ["Hf", 0.3677, 0.8589, 0.6395], ["O", 0.6306, 0.0498, 0.6939], ["O", 0.2484, 0.989, 0.7623], ["O", 0.1902, 0.957, 0.8598], ["Hf", 0.8863, 0.1603, 0.601], ["Hf", 0.092, 0.2075, 0.9061], ["O", 0.6673, 0.6641, 0.6867], ["Hf", 0.706, 0.9936, 0.7606], ["Hf", 0.3426, 0.1223, 0.6102], ["Hf", 0.029, 0.4105, 0.5482], ["O", 0.5376, 0.7585, 0.9517], ["O", 0.0912, 0.6635, 0.9758], ["O", 0.4407, 0.1957, 0.6587], ["O", 0.8295, 0.1114, 0.7813], ["Hf", 0.7274, 0.7163, 0.9495], ["O", 0.1471, 0.3585, 0.9062], ["O", 0.1511, 0.6771, 0.7225], ["Hf", 0.6402, 0.2039, 0.5531], ["Hf", 0.263, 0.9885, 0.5259], ["O", 0.5593, 0.2754, 0.9402]]}, "structure_after_r2scan": {"lattice_angstrom": [[11.771, 0.0, 0.0], [0.0, 11.771, 0.0], [0.0, 0.0, 31.462]], "sites_fractional": [["Al", 0.0328, 0.9648, 0.4749], ["In", 0.1942, 0.2252, 0.4629], ["Al", 0.9913, 0.4922, 0.4607], ["In", 0.3047, 0.7864, 0.4556], ["Al", 0.5063, 0.0182, 0.4726], ["In", 0.8112, 0.2564, 0.4755], ["Al", 0.5777, 0.4279, 0.4804], ["In", 0.7166, 0.718, 0.4797], ["As", 0.1132, 0.3799, 0.4128], ["As", 0.383, 0.1398, 0.4245], ["As", 0.1235, 0.8641, 0.415], ["As", 0.4153, 0.6169, 0.4263], ["As", 0.651, 0.3453, 0.4162], ["As", 0.9079, 0.1041, 0.4277], ["As", 0.6134, 0.8717, 0.428], ["As", 0.8753, 0.6351, 0.4242], ["Al", 0.9967, 0.2444, 0.3736], ["In", 0.2574, 0.0084, 0.3741], ["Al", 0.9968, 0.7462, 0.3731], ["In", 0.265, 0.5135, 0.3757], ["Al", 0.5028, 0.2528, 0.3746], ["In", 0.7515, 0.9977, 0.3788], ["Al", 0.5029, 0.7511, 0.3757], ["In", 0.7519, 0.5029, 0.3741], ["As", 0.1142, 0.125, 0.3274], ["As", 0.3858, 0.375, 0.3274], ["As", 0.1142, 0.625, 0.3274], ["As", 0.3858, 0.875, 0.3274], ["As", 0.6142, 0.125, 0.3274], ["As", 0.8858, 0.375, 0.3274], ["As", 0.6142, 0.625, 0.3274], ["As", 0.8858, 0.875, 0.3274], ["Al", 0.0, 0.0, 0.2806], ["In", 0.25, 0.25, 0.2806], ["Al", 0.0, 0.5, 0.2806], ["In", 0.25, 0.75, 0.2806], ["Al", 0.5, 0.0, 0.2806], ["In", 0.75, 0.25, 0.2806], ["Al", 0.5, 0.5, 0.2806], ["In", 0.75, 0.75, 0.2806], ["As", 0.1142, 0.375, 0.2338], ["As", 0.3858, 0.125, 0.2338], ["As", 0.1142, 0.875, 0.2338], ["As", 0.3858, 0.625, 0.2338], ["As", 0.6142, 0.375, 0.2338], ["As", 0.8858, 0.125, 0.2338], ["As", 0.6142, 0.875, 0.2338], ["As", 0.8858, 0.625, 0.2338], ["Al", 0.0, 0.25, 0.1871], ["In", 0.25, 0.0, 0.1871], ["Al", 0.0, 0.75, 0.1871], ["In", 0.25, 0.5, 0.1871], ["Al", 0.5, 0.25, 0.1871], ["In", 0.75, 0.0, 0.1871], ["Al", 0.5, 0.75, 0.1871], ["In", 0.75, 0.5, 0.1871], ["As", 0.1142, 0.125, 0.1403], ["As", 0.3858, 0.375, 0.1403], ["As", 0.1142, 0.625, 0.1403], ["As", 0.3858, 0.875, 0.1403], ["As", 0.6142, 0.125, 0.1403], ["As", 0.8858, 0.375, 0.1403], ["As", 0.6142, 0.625, 0.1403], ["As", 0.8858, 0.875, 0.1403], ["Al", 0.9978, 0.0009, 0.0931], ["In", 0.2542, 0.2513, 0.0911], ["Al", 0.0038, 0.4974, 0.0968], ["In", 0.2431, 0.7618, 0.0904], ["Al", 0.4889, 0.0106, 0.0918], ["In", 0.7475, 0.2484, 0.0936], ["Al", 0.4935, 0.5005, 0.0925], ["In", 0.7459, 0.7536, 0.0945], ["As", 0.1055, 0.3749, 0.0465], ["As", 0.3835, 0.1351, 0.0367], ["As", 0.1032, 0.8885, 0.0398], ["As", 0.3734, 0.6218, 0.043], ["As", 0.6102, 0.3729, 0.0461], ["As", 0.8771, 0.1173, 0.0463], ["As", 0.6036, 0.8784, 0.0506], ["As", 0.8982, 0.6301, 0.0556], ["Al", 0.9696, 0.2631, 0.0019], ["In", 0.1945, 0.0614, 0.9953], ["Al", 0.9853, 0.7415, 0.9978], ["In", 0.189, 0.5447, 0.0037], ["Al", 0.5491, 0.2314, 0.9935], ["In", 0.7435, 0.9839, 0.0004], ["Al", 0.5275, 0.7238, 0.0069], ["In", 0.7675, 0.4979, 0.0139], ["O", 0.3658, 0.7513, 0.6942], ["O", 0.7536, 0.8778, 0.8092], ["Hf", 0.527, 0.8504, 0.8985], ["O", 0.7834, 0.5563, 0.9482], ["Hf", 0.0764, 0.7241, 0.66], ["O", 0.2537, 0.4902, 0.7473], ["O", 0.0102, 0.7463, 0.5866], ["O", 0.8597, 0.7914, 0.9734], ["O", 0.3135, 0.0186, 0.6687], ["O", 0.7746, 0.7966, 0.5347], ["O", 0.0524, 0.4273, 0.6825], ["O", 0.321, 0.1398, 0.5418], ["Hf", 0.6197, 0.4993, 0.7079], ["O", 0.5781, 0.4199, 0.766], ["O", 0.7839, 0.4657, 0.7169], ["O", 0.6119, 0.2766, 0.8331], ["O", 0.6164, 0.6391, 0.7686], ["O", 0.4068, 0.7041, 0.7823], ["Hf", 0.5802, 0.6757, 0.6285], ["O", 0.4168, 0.4556, 0.573], ["Hf", 0.0662, 0.8441, 0.8339], ["O", 0.4958, 0.8977, 0.763], ["Hf", 0.3506, 0.3165, 0.5399], ["O", 0.3916, 0.8589, 0.8624], ["O", 0.2179, 0.0765, 0.9301], ["O", 0.0166, 0.5105, 0.761], ["Hf", 0.351, 0.8741, 0.798], ["Hf", 0.3351, 0.0429, 0.8855], ["O", 0.231, 0.6526, 0.5479], ["O", 0.95, 0.5009, 0.888], ["Hf", 0.2977, 0.5857, 0.6956], ["Hf", 0.822, 0.8019, 0.6882], ["O", 0.3326, 0.4628, 0.6531], ["O", 0.5445, 0.5209, 0.6463], ["O", 0.1935, 0.8358, 0.5067], ["O", 0.0318, 0.6615, 0.8233], ["O", 0.7074, 0.1031, 0.6029], ["Hf", 0.8636, 0.1913, 0.8378], ["O", 0.8724, 0.698, 0.7395], ["Hf", 0.089, 0.7175, 0.5306], ["O", 0.6002, 0.9727, 0.8639], ["O", 0.9649, 0.0123, 0.5954], ["O", 0.5996, 0.1291, 0.7687], ["Hf", 0.7577, 0.7161, 0.7843], ["O", 0.0223, 0.1428, 0.845], ["Hf", 0.9339, 0.1111, 0.7225], ["O", 0.7568, 0.8614, 0.6277], ["O", 0.9161, 0.6556, 0.6629], ["Hf", 0.1149, 0.3539, 0.7452], ["O", 0.8206, 0.1972, 0.543], ["O", 0.4641, 0.9943, 0.9275], ["O", 0.1095, 0.4078, 0.8162], ["Hf", 0.8839, 0.8562, 0.5733], ["Hf", 0.4802, 0.3618, 0.6273], ["O", 0.6749, 0.3421, 0.5134], ["Hf", 0.2526, 0.3823, 0.8567], ["O", 0.1841, 0.2072, 0.7708], ["O", 0.6933, 0.41, 0.8871], ["O", 0.088, 0.0589, 0.7014], ["Hf", 0.8418, 0.4084, 0.918], ["Hf", 0.9584, 0.4978, 0.8271], ["O", 0.5878, 0.0976, 0.508], ["O", 0.1357, 0.065, 0.4926], ["O", 0.3708, 0.417, 0.9001], ["Hf", 0.1653, 0.6152, 0.7847], ["O", 0.0471, 0.5646, 0.5058], ["O", 0.4461, 0.3692, 0.4935], ["O", 0.3941, 0.3384, 0.8192], ["O", 0.1514, 0.4582, 0.5901], ["O", 0.413, 0.7084, 0.6077], ["O", 0.4679, 0.1715, 0.8773], ["Hf", 0.2589, 0.1173, 0.7185], ["O", 0.6505, 0.5532, 0.5007], ["O", 0.6465, 0.361, 0.595], ["Hf", 0.4358, 0.5301, 0.7911], ["O", 0.6555, 0.6503, 0.0054], ["Hf", 0.5191, 0.7532, 0.7299], ["Hf", 0.6064, 0.0979, 0.9141], ["Hf", 0.9295, 0.5328, 0.7075], ["Hf", 0.5442, 0.1935, 0.7094], ["Hf", 0.3, 0.568, 0.5937], ["O", 0.0073, 0.2855, 0.5954], ["O", 0.3683, 0.0517, 0.8205], ["O", 0.8812, 0.4745, 0.5659], ["Hf", 0.4728, 0.1869, 0.808], ["O", 0.0617, 0.1813, 0.9709], ["O", 0.9752, 0.2624, 0.7447], ["O", 0.2573, 0.961, 0.5895], ["O", 0.4037, 0.1892, 0.7447], ["O", 0.887, 0.1596, 0.6652], ["O", 0.2036, 0.7766, 0.7985], ["O", 0.2857, 0.5434, 0.8262], ["Hf", 0.6832, 0.4324, 0.8176], ["O", 0.9763, 0.869, 0.6642], ["O", 0.9182, 0.2598, 0.8994], ["O", 0.2078, 0.6337, 0.641], ["O", 0.186, 0.328, 0.519], ["O", 0.0376, 0.9621, 0.7936], ["O", 0.8722, 0.3596, 0.9803], ["O", 0.2312, 0.1886, 0.8608], ["Hf", 0.6263, 0.9787, 0.6368], ["Hf", 0.7184, 0.4809, 0.5584], ["O", 0.458, 0.5677, 0.7231], ["Hf", 0.1614, 0.079, 0.8109], ["O", 0.9339, 0.8701, 0.873], ["O", 0.9425, 0.3737, 0.49], ["O", 0.5874, 0.3407, 0.6844], ["Hf", 0.7745, 0.9178, 0.8735], ["O", 0.539, 0.8361, 0.6617], ["O", 0.3944, 0.9306, 0.492], ["Hf", 0.1505, 0.3253, 0.6364], ["O", 0.6358, 0.1168, 0.9795], ["O", 0.1657, 0.1465, 0.6261], ["O", 0.9812, 0.879, 0.5175], ["O", 0.4832, 0.2302, 0.578], ["O", 0.7661, 0.0976, 0.8771], ["Hf", 0.1018, 0.992, 0.6422], ["O", 0.6877, 0.7655, 0.8878], ["O", 0.8464, 0.356, 0.8209], ["O", 0.5397, 0.5071, 0.8418], ["O", 0.834, 0.9636, 0.718], ["O", 0.2053, 0.2753, 0.6955], ["O", 0.6874, 0.8258, 0.7337], ["O", 0.304, 0.2935, 0.6065], ["O", 0.1892, 0.8494, 0.6506], ["O", 0.7025, 0.9444, 0.9354], ["O", 0.4731, 0.9876, 0.6093], ["O", 0.7984, 0.5717, 0.8155], ["O", 0.6805, 0.6268, 0.5848], ["Hf", 0.517, 0.3551, 0.8843], ["Hf", 0.3645, 0.8592, 0.641], ["O", 0.6297, 0.0503, 0.6933], ["O", 0.2519, 0.9885, 0.7613], ["O", 0.1909, 0.9505, 0.8558], ["Hf", 0.885, 0.1604, 0.6018], ["Hf", 0.09, 0.2033, 0.9054], ["O", 0.6676, 0.6653, 0.684], ["Hf", 0.7014, 0.9888, 0.7598], ["Hf", 0.3448, 0.1206, 0.6102], ["Hf", 0.0286, 0.4066, 0.5483], ["O", 0.5377, 0.7568, 0.9526], ["O", 0.0919, 0.6615, 0.9756], ["O", 0.4461, 0.1967, 0.6575], ["O", 0.8265, 0.1044, 0.7814], ["Hf", 0.7252, 0.711, 0.9499], ["O", 0.1447, 0.3545, 0.9059], ["O", 0.1366, 0.6659, 0.7173], ["Hf", 0.6403, 0.2029, 0.5532], ["Hf", 0.2624, 0.9864, 0.5268], ["O", 0.5545, 0.2737, 0.9399]]}, "definitions": "The barrier for holes is the channel's valence edge less the insulator's, and that for electrons is the insulator's conduction edge less the channel's. By our own rule, the glass's valence edge passes over one filled level for every 20 anions, which in oxides usually puts it 0.2 to 0.7 eV under the highest, and with nitrogen can put it further. Its conduction edge passes over up to as many empty levels that are spread over fewer than ten atoms.", "run_times": ["r²SCAN and HSE06 on the channel's crystal in our DFT code (8 atoms): 322 s on 16 vCPUs (Intel Xeon).", "melt, quench and vibrations of the glass with PET-MAD, 6 runs (99 atoms): 858 to 1,550 s each on 4 vCPUs (AMD EPYC, Intel Xeon).", "r²SCAN relaxation of the glass in our DFT code, 6 runs (99 atoms): 121 to 575 s each on 16 vCPUs (AMD EPYC, Intel Xeon).", "levels of the glass in our DFT code, once with HSE06 and twice with dielectric-dependent PBE0, 6 runs (99 atoms): 457 to 883 s each on 16 vCPUs (AMD EPYC, Intel Xeon).", "melt and quench of the insulator on the channel with PET-MAD, 10 runs (238 atoms): 552 to 1,368 s each on 16 vCPUs (AMD EPYC, Intel Xeon).", "r²SCAN relaxation of the stack in our DFT code, 10 runs (238 atoms): 371 to 813 s each on 16 vCPUs (AMD EPYC, Intel Xeon)."]}